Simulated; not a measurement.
{"formula": "PaRuP", "space_group": "P-6m2", "property": "electric field gradients and quadrupole couplings", "method": {"name": "r²SCAN", "program": "dft", "known_error": "In our tests on 74 crystals, 83 quadrupole couplings of various elements lay typically 10% from the measured ones, and within 25% four times in five, though small ones can be far off."}, "notes": ["The gradients are for atoms at rest. Vzz is the tensor's principal value of largest size. A coupling is the size of eQVzz/h, for the isotope's tabulated quadrupole moment Q (Stone, IAEA, INDC(NDS)-0833, 2021).", "Spin–orbit coupling is left out, which can move the gradients at and beside Pa. In our tests it moved some heavy elements' by next to nothing, and Bi's in Bi₂Se₃ by over half.", "The remaining notes are on the crystal's structure and ground state.", "Few compounds of Pa have been made, so a missing competing phase is likelier than usual.", "DFT can miss strong correlation in the 5f bands of protactinium, so the real states at the Fermi level may be quite different."], "caution": "Some of these results are doubtful; see the notes after them.", "structure": {"cell": {"a": 4.161, "c": 3.595}, "sites": [["Pa", "1a", 0, 0, 0], ["Ru", "1d", "1/3", "2/3", 0.5], ["P", "1f", "2/3", "1/3", 0.5]], "relaxed_in": "r²SCAN", "starting_structure": "a calculated one from the Alexandria database"}, "values": {"sites": {"Pa": {"Vzz_1e21_V_per_m2": null}, "Ru": {"Vzz_1e21_V_per_m2": 22.3, "asymmetry": 0.0, "Vzz_axis": "along c", "isotope": "101Ru", "quadrupole_coupling_size_MHz": 248, "highest_NQR_line_MHz": 74.4}, "P": {"Vzz_1e21_V_per_m2": -0.92, "asymmetry": 0.0}}}, "ground_state": {"method": "r²SCAN", "program": "dft", "energy_above_hull_meV_per_atom": 11, "magnetic_order": "none"}, "notes_on_the_results": {"notes": ["In 10²¹ V/m², Vzz comes out as −5.34 (asymmetry 0.00) at Pa. That isn't given as a value, since the f shell may be partly filled, and this calculation can't be relied on for which of its orbitals are filled.", "By Löwdin's projections, Ru's d orbitals hold 7.35 electrons, and dxy + dx²−y² − (dxz + dyz)/2 − dz² is −0.08, with z along the axis of Vzz. These counts move charge from anions to cations, so they compare only between sites with like neighbours, and to about 0.03 electron. A positive imbalance makes Vzz more positive, but uneven p orbitals, which aren't counted, often outweigh it.", "At P, a coarser mesh of k-points may change the gradient by up to a quarter, or by 0.04 × 10²¹ V/m² where it is small."]}, "run_times": {"this_property": ["r²SCAN single point with electric field gradients (3 atoms, 22,599 k-points): 51 s on 16 vCPUs (Intel Xeon).", "r²SCAN single point with electric field gradients (3 atoms, 9,200 k-points): 67 s on 4 vCPUs (Intel Xeon).", "r²SCAN single point (3 atoms, 4,608 k-points): 28 s on 4 vCPUs (Intel Xeon).", "Together these used 20 vCPU-minutes."]}}